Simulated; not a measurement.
{"material": "amorphous Zr₀.₈Zn₀.₂O₁.₈ on GaN", "family": "amorphous insulators on GaN and silicon carbide", "design": {"channel": "GaN", "host": "Zr", "guest": "Zn", "share": 0.2, "nitrogen": 0}, "what": "one periodic stack of amorphous Zr₀.₈Zn₀.₂O₁.₈ and GaN(0001), with two interfaces", "formula": "Ga120Zn8Zr32H18N120O81", "method": "Quenched from the melt with the learned potential PET-MAD, and partly relaxed in r²SCAN with the channel's inner planes held. The barriers use this stack's line-up, HSE06 edges for the channel, and dielectric-dependent PBE0 edges for the vibrating glass. The channel is two mirrored halves, whose backs are capped with hydrogen and face each other across a gap.", "check_against_measurements": {"summary": "Barriers for holes were compared with 18 photoemission values from three groups, mostly of simple oxides on GaN. A change of insulator within one group's values was 0.63 eV off, against 1.03 eV for predicting no change, but among the metal oxides alone it was hardly better than predicting no change. Barriers for electrons failed the same check (1.6 eV off, no better than no change), and oxynitrides, the interface's own dipole and the other properties are unchecked.", "properties": {"barrier for holes": {"bar": "missed, with an error in a change of 0.63 eV, where 0.5 was allowed and predicting no change gives 1.03", "least_change_taken_as_resolved": "0.65 eV"}}, "failed": {"barrier for electrons": "an error in a change of 1.63 eV, against a bar of 0.50 and 1.60 for predicting no change"}}, "known_limit": "Against 12 measured cases on GaN and SiC, ten of this method's conduction edges were within about 0.8 eV, as often high as low. MgO's was about 3 eV too low, and that of an oxide of Al and Ti 1.5 eV too high. So a change in the barrier for electrons between insulators was no better than predicting none.", "caveats": ["By our own rule, a cell is partly crystallised if its cations' strongest Bragg peak is over half a perfect crystal's. Glassy ones have 0.15 to 0.4 of it, and some lie between.", "The hybrid's gaps of these glasses can miss those of real films by about 2 eV either way. Silica's is 9.9 eV against a measured 8.9 (Afanas'ev and Stesmans, 2000), and MgO's barriers on GaN are 2.3 eV for holes and 0.1 for electrons, against a measured 1.2 and 2.8 (Supardan and colleagues, 2019)."], "against_photoemission": "This very pair wasn't compared. In the check's ZrO₂ on GaN, the insulator's conduction edge over the channel's valence edge is 0.32 eV below one group's measured value, and the barrier for holes is 0.75 eV above one group's measured value. This design may miss by another amount.", "quench_ps": 13.8, "partly_crystallised": false, "strongest_bragg_peak_of_the_cations": 0.381, "barriers_ev": {"electrons": 1.18, "holes": 1.083}, "r2scan_gap_at_one_k_point_ev": 2.429, "largest_force_left_ev_angstrom": 0.048, "structure_from_learned_potential": {"lattice_angstrom": [[9.567, 5.524, 0.0], [-9.567, 5.524, 0.0], [0.0, 0.0, 46.927]], "sites_fractional": [["Ga", 0.008, 0.5066, 0.5964], ["Ga", 0.1701, 0.8358, 0.596], ["Ga", 0.005, 0.0004, 0.5979], ["Ga", 0.1701, 0.3355, 0.5991], ["Ga", 0.3359, 0.6699, 0.5988], ["Ga", 0.3393, 0.1729, 0.5963], ["Ga", 0.5023, 0.5055, 0.5974], ["Ga", 0.6713, 0.8394, 0.5983], ["Ga", 0.502, 0.005, 0.6], ["Ga", 0.6684, 0.3385, 0.5979], ["Ga", 0.8353, 0.6726, 0.5959], ["Ga", 0.8371, 0.171, 0.5986], ["N", 0.1718, 0.6703, 0.5831], ["N", 0.3382, 0.0046, 0.5845], ["N", 0.1702, 0.1692, 0.5842], ["N", 0.3343, 0.5024, 0.5847], ["N", 0.5021, 0.8386, 0.5854], ["N", 0.5049, 0.3395, 0.5837], ["N", 0.6686, 0.6732, 0.5836], ["N", 0.8402, 0.006, 0.5848], ["N", 0.6683, 0.1703, 0.5851], ["N", 0.8369, 0.5035, 0.5846], ["N", 0.003, 0.836, 0.583], ["N", 0.0041, 0.3363, 0.5846], ["Ga", 0.1677, 0.6669, 0.5421], ["Ga", 0.3347, 0.0007, 0.5427], ["Ga", 0.1668, 0.167, 0.5427], ["Ga", 0.333, 0.5001, 0.543], ["Ga", 0.5, 0.8341, 0.5434], ["Ga", 0.5009, 0.3344, 0.5423], ["Ga", 0.6666, 0.6678, 0.5424], ["Ga", 0.8344, 0.0009, 0.543], ["Ga", 0.6666, 0.1667, 0.5432], ["Ga", 0.8336, 0.5001, 0.5426], ["Ga", 0.0004, 0.834, 0.542], ["Ga", 0.0007, 0.3331, 0.5429], ["N", 0.0, 0.5, 0.5289], ["N", 0.1667, 0.8333, 0.5289], ["N", 0.0, 0.0, 0.5289], ["N", 0.1667, 0.3333, 0.5289], ["N", 0.3333, 0.6667, 0.5289], ["N", 0.3333, 0.1667, 0.5289], ["N", 0.5, 0.5, 0.5289], ["N", 0.6667, 0.8333, 0.5289], ["N", 0.5, 0.0, 0.5289], ["N", 0.6667, 0.3333, 0.5289], ["N", 0.8333, 0.6667, 0.5289], ["N", 0.8333, 0.1667, 0.5289], ["Ga", 0.0, 0.5, 0.4872], ["Ga", 0.1667, 0.8333, 0.4872], ["Ga", 0.0, 0.0, 0.4872], ["Ga", 0.1667, 0.3333, 0.4872], ["Ga", 0.3333, 0.6667, 0.4872], ["Ga", 0.3333, 0.1667, 0.4872], ["Ga", 0.5, 0.5, 0.4872], ["Ga", 0.6667, 0.8333, 0.4872], ["Ga", 0.5, 0.0, 0.4872], ["Ga", 0.6667, 0.3333, 0.4872], ["Ga", 0.8333, 0.6667, 0.4872], ["Ga", 0.8333, 0.1667, 0.4872], ["N", 0.1667, 0.6667, 0.4736], ["N", 0.3333, 1.0, 0.4736], ["N", 0.1667, 0.1667, 0.4736], ["N", 0.3333, 0.5, 0.4736], ["N", 0.5, 0.8333, 0.4736], ["N", 0.5, 0.3333, 0.4736], ["N", 0.6667, 0.6667, 0.4736], ["N", 0.8333, 1.0, 0.4736], ["N", 0.6667, 0.1667, 0.4736], ["N", 0.8333, 0.5, 0.4736], ["N", 0.0, 0.8333, 0.4736], ["N", 1.0, 0.3333, 0.4736], ["Ga", 0.1667, 0.6667, 0.4319], ["Ga", 0.3333, 1.0, 0.4319], ["Ga", 0.1667, 0.1667, 0.4319], ["Ga", 0.3333, 0.5, 0.4319], ["Ga", 0.5, 0.8333, 0.4319], ["Ga", 0.5, 0.3333, 0.4319], ["Ga", 0.6667, 0.6667, 0.4319], ["Ga", 0.8333, 1.0, 0.4319], ["Ga", 0.6667, 0.1667, 0.4319], ["Ga", 0.8333, 0.5, 0.4319], ["Ga", 0.0, 0.8333, 0.4319], ["Ga", 1.0, 0.3333, 0.4319], ["N", 0.0, 0.5, 0.4182], ["N", 0.1667, 0.8333, 0.4182], ["N", 0.0, 0.0, 0.4182], ["N", 0.1667, 0.3333, 0.4182], ["N", 0.3333, 0.6667, 0.4182], ["N", 0.3333, 0.1667, 0.4182], ["N", 0.5, 0.5, 0.4182], ["N", 0.6667, 0.8333, 0.4182], ["N", 0.5, 0.0, 0.4182], ["N", 0.6667, 0.3333, 0.4182], ["N", 0.8333, 0.6667, 0.4182], ["N", 0.8333, 0.1667, 0.4182], ["Ga", 0.0, 0.5, 0.3765], ["Ga", 0.1667, 0.8333, 0.3765], ["Ga", 0.0, 0.0, 0.3765], ["Ga", 0.1667, 0.3333, 0.3765], ["Ga", 0.3333, 0.6667, 0.3765], ["Ga", 0.3333, 0.1667, 0.3765], ["Ga", 0.5, 0.5, 0.3765], ["Ga", 0.6667, 0.8333, 0.3765], ["Ga", 0.5, 0.0, 0.3765], ["Ga", 0.6667, 0.3333, 0.3765], ["Ga", 0.8333, 0.6667, 0.3765], ["Ga", 0.8333, 0.1667, 0.3765], ["N", 0.1667, 0.6667, 0.3629], ["N", 0.3333, 1.0, 0.3629], ["N", 0.1667, 0.1667, 0.3629], ["N", 0.3333, 0.5, 0.3629], ["N", 0.5, 0.8333, 0.3629], ["N", 0.5, 0.3333, 0.3629], ["N", 0.6667, 0.6667, 0.3629], ["N", 0.8333, 1.0, 0.3629], ["N", 0.6667, 0.1667, 0.3629], ["N", 0.8333, 0.5, 0.3629], ["N", 0.0, 0.8333, 0.3629], ["N", 1.0, 0.3333, 0.3629], ["H", 0.3333, 1.0, 0.3411], ["H", 0.1667, 0.1667, 0.3411], ["H", 0.3333, 0.5, 0.3411], ["H", 0.5, 0.8333, 0.3411], ["H", 0.6667, 0.6667, 0.3411], ["H", 0.6667, 0.1667, 0.3411], ["H", 0.8333, 0.5, 0.3411], ["H", 0.0, 0.8333, 0.3411], ["H", 1.0, 0.3333, 0.3411], ["Ga", 0.0011, 0.5044, 0.9991], ["Ga", 0.1709, 0.8354, 0.001], ["Ga", 0.9956, 0.0009, 0.0014], ["Ga", 0.1658, 0.3317, 0.9986], ["Ga", 0.3338, 0.6655, 0.9996], ["Ga", 0.3374, 0.1655, 0.0003], ["Ga", 0.4979, 0.4969, 0.0018], ["Ga", 0.6657, 0.8338, 0.9996], ["Ga", 0.5017, 0.0054, 0.999], ["Ga", 0.6699, 0.3411, 0.9995], ["Ga", 0.8355, 0.671, 0.0007], ["Ga", 0.8311, 0.164, 0.9976], ["N", 0.1691, 0.6678, 0.0138], ["N", 0.3369, 0.0013, 0.0143], ["N", 0.1683, 0.1671, 0.0128], ["N", 0.3298, 0.497, 0.0139], ["N", 0.499, 0.8358, 0.0127], ["N", 0.502, 0.3335, 0.0146], ["N", 0.6659, 0.6674, 0.0134], ["N", 0.8289, 0.9994, 0.0143], ["N", 0.6698, 0.1723, 0.0126], ["N", 0.8358, 0.5042, 0.0136], ["N", 0.0022, 0.8365, 0.0142], ["N", 0.9987, 0.3325, 0.0117], ["Ga", 0.1671, 0.6666, 0.0552], ["Ga", 0.3343, 0.0003, 0.0555], ["Ga", 0.1674, 0.1673, 0.0549], ["Ga", 0.3323, 0.4994, 0.0553], ["Ga", 0.4997, 0.8338, 0.0547], ["Ga", 0.5007, 0.3332, 0.0556], ["Ga", 0.6669, 0.6672, 0.0552], ["Ga", 0.8323, 0.0001, 0.0554], ["Ga", 0.6675, 0.1675, 0.0545], ["Ga", 0.8337, 0.5003, 0.0552], ["Ga", 0.0005, 0.8337, 0.0555], ["Ga", 0.9996, 0.3329, 0.0542], ["N", 0.0, 0.5, 0.069], ["N", 0.1667, 0.8333, 0.069], ["N", 0.0, 0.0, 0.069], ["N", 0.1667, 0.3333, 0.069], ["N", 0.3333, 0.6667, 0.069], ["N", 0.3333, 0.1667, 0.069], ["N", 0.5, 0.5, 0.069], ["N", 0.6667, 0.8333, 0.069], ["N", 0.5, 0.0, 0.069], ["N", 0.6667, 0.3333, 0.069], ["N", 0.8333, 0.6667, 0.069], ["N", 0.8333, 0.1667, 0.069], ["Ga", 0.0, 0.5, 0.1107], ["Ga", 0.1667, 0.8333, 0.1107], ["Ga", 0.0, 0.0, 0.1107], ["Ga", 0.1667, 0.3333, 0.1107], ["Ga", 0.3333, 0.6667, 0.1107], ["Ga", 0.3333, 0.1667, 0.1107], ["Ga", 0.5, 0.5, 0.1107], ["Ga", 0.6667, 0.8333, 0.1107], ["Ga", 0.5, 0.0, 0.1107], ["Ga", 0.6667, 0.3333, 0.1107], ["Ga", 0.8333, 0.6667, 0.1107], ["Ga", 0.8333, 0.1667, 0.1107], ["N", 0.1667, 0.6667, 0.1243], ["N", 0.3333, 1.0, 0.1243], ["N", 0.1667, 0.1667, 0.1243], ["N", 0.3333, 0.5, 0.1243], ["N", 0.5, 0.8333, 0.1243], ["N", 0.5, 0.3333, 0.1243], ["N", 0.6667, 0.6667, 0.1243], ["N", 0.8333, 1.0, 0.1243], ["N", 0.6667, 0.1667, 0.1243], ["N", 0.8333, 0.5, 0.1243], ["N", 0.0, 0.8333, 0.1243], ["N", 1.0, 0.3333, 0.1243], ["Ga", 0.1667, 0.6667, 0.166], ["Ga", 0.3333, 1.0, 0.166], ["Ga", 0.1667, 0.1667, 0.166], ["Ga", 0.3333, 0.5, 0.166], ["Ga", 0.5, 0.8333, 0.166], ["Ga", 0.5, 0.3333, 0.166], ["Ga", 0.6667, 0.6667, 0.166], ["Ga", 0.8333, 1.0, 0.166], ["Ga", 0.6667, 0.1667, 0.166], ["Ga", 0.8333, 0.5, 0.166], ["Ga", 0.0, 0.8333, 0.166], ["Ga", 1.0, 0.3333, 0.166], ["N", 0.0, 0.5, 0.1797], ["N", 0.1667, 0.8333, 0.1797], ["N", 0.0, 0.0, 0.1797], ["N", 0.1667, 0.3333, 0.1797], ["N", 0.3333, 0.6667, 0.1797], ["N", 0.3333, 0.1667, 0.1797], ["N", 0.5, 0.5, 0.1797], ["N", 0.6667, 0.8333, 0.1797], ["N", 0.5, 0.0, 0.1797], ["N", 0.6667, 0.3333, 0.1797], ["N", 0.8333, 0.6667, 0.1797], ["N", 0.8333, 0.1667, 0.1797], ["Ga", 0.0, 0.5, 0.2214], ["Ga", 0.1667, 0.8333, 0.2214], ["Ga", 0.0, 0.0, 0.2214], ["Ga", 0.1667, 0.3333, 0.2214], ["Ga", 0.3333, 0.6667, 0.2214], ["Ga", 0.3333, 0.1667, 0.2214], ["Ga", 0.5, 0.5, 0.2214], ["Ga", 0.6667, 0.8333, 0.2214], ["Ga", 0.5, 0.0, 0.2214], ["Ga", 0.6667, 0.3333, 0.2214], ["Ga", 0.8333, 0.6667, 0.2214], ["Ga", 0.8333, 0.1667, 0.2214], ["N", 0.1667, 0.6667, 0.235], ["N", 0.3333, 1.0, 0.235], ["N", 0.1667, 0.1667, 0.235], ["N", 0.3333, 0.5, 0.235], ["N", 0.5, 0.8333, 0.235], ["N", 0.5, 0.3333, 0.235], ["N", 0.6667, 0.6667, 0.235], ["N", 0.8333, 1.0, 0.235], ["N", 0.6667, 0.1667, 0.235], ["N", 0.8333, 0.5, 0.235], ["N", 0.0, 0.8333, 0.235], ["N", 1.0, 0.3333, 0.235], ["H", 0.3333, 1.0, 0.2568], ["H", 0.1667, 0.1667, 0.2568], ["H", 0.3333, 0.5, 0.2568], ["H", 0.5, 0.8333, 0.2568], ["H", 0.6667, 0.6667, 0.2568], ["H", 0.6667, 0.1667, 0.2568], ["H", 0.8333, 0.5, 0.2568], ["H", 0.0, 0.8333, 0.2568], ["H", 1.0, 0.3333, 0.2568], ["O", 0.4843, 0.6024, 0.8607], ["O", 0.8197, 0.1263, 0.9589], ["O", 0.683, 0.7033, 0.6915], ["Zr", 0.8376, 0.8804, 0.7133], ["Zn", 0.3527, 0.7957, 0.8201], ["Zr", 0.6404, 0.98, 0.9332], ["O", 0.5222, 0.7811, 0.8102], ["O", 0.0008, 0.3933, 0.6884], ["Zr", 0.5945, 0.8827, 0.7743], ["O", 0.1421, 0.2113, 0.7001], ["O", 0.0604, 0.1967, 0.8845], ["O", 0.1857, 0.648, 0.9037], ["Zr", 0.1157, 0.3577, 0.7186], ["Zn", 0.3621, 0.3845, 0.7674], ["O", 0.5868, 0.3113, 0.7736], ["O", 0.406, 0.7256, 0.749], ["O", 0.8592, 0.5625, 0.6787], ["Zr", 0.7302, 0.1814, 0.7241], ["O", 0.3464, 0.2098, 0.7458], ["O", 0.1589, 0.3162, 0.9571], ["O", 0.6155, 0.4207, 0.8486], ["O", 0.9692, 0.9923, 0.9623], ["O", 0.0949, 0.1483, 0.8158], ["O", 0.8141, 0.9748, 0.7858], ["Zr", 0.4421, 0.0928, 0.7676], ["O", 0.2797, 0.5369, 0.7012], ["O", 0.0177, 0.529, 0.9605], ["Zn", 0.3299, 0.3151, 0.9437], ["Zn", 0.9071, 0.427, 0.7645], ["Zr", 0.1751, 0.1569, 0.6584], ["O", 0.8377, 0.6876, 0.6354], ["O", 0.0166, 0.5055, 0.6366], ["O", 0.4916, 0.4966, 0.7343], ["Zr", 0.7921, 0.5586, 0.927], ["O", 0.7534, 0.3871, 0.9056], ["O", 0.5122, 0.7974, 0.9094], ["Zr", 0.1766, 0.023, 0.8235], ["Zr", 0.1845, 0.0522, 0.7244], ["Zr", 0.6715, 0.5539, 0.6624], ["O", 0.1285, 0.7163, 0.6872], ["O", 0.5249, 0.0388, 0.9594], ["O", 0.1745, 0.966, 0.8633], ["Zr", 0.5058, 0.6398, 0.9362], ["Zr", 0.848, 0.3586, 0.6589], ["Zn", 0.5106, 0.6129, 0.8201], ["O", 0.9237, 0.262, 0.7452], ["O", 0.3013, 0.2953, 0.8575], ["O", 0.1777, 0.6597, 0.7988], ["O", 0.852, 0.6925, 0.9613], ["O", 0.8103, 0.064, 0.9067], ["O", 0.0354, 0.9908, 0.6372], ["O", 0.4234, 0.2765, 0.9088], ["O", 0.6831, 0.8767, 0.6365], ["Zr", 0.4867, 0.1783, 0.6665], ["Zr", 0.8713, 0.8168, 0.7768], ["O", 0.678, 0.3709, 0.9595], ["O", 0.6295, 0.5735, 0.9115], ["Zr", 0.9943, 0.1792, 0.7806], ["O", 0.6714, 0.8047, 0.7432], ["O", 0.0444, 0.873, 0.7976], ["O", 0.1625, 0.8213, 0.6346], ["O", 0.5108, 0.0309, 0.6408], ["Zr", 0.1834, 0.5925, 0.6676], ["Zr", 0.1546, 0.518, 0.9355], ["O", 0.1989, 0.5066, 0.8492], ["Zr", 0.9941, 0.1482, 0.9303], ["Zr", 0.2349, 0.7405, 0.7602], ["Zr", 0.6466, 0.9801, 0.6643], ["Zr", 0.0165, 0.7793, 0.6611], ["O", 0.7321, 0.6579, 0.7996], ["O", 0.1788, 0.8589, 0.9624], ["O", 0.1735, 0.3235, 0.7578], ["O", 0.7738, 0.3911, 0.7299], ["O", 0.1172, 0.0555, 0.9202], ["O", 0.3268, 0.8091, 0.8584], ["Zr", 0.1113, 0.2964, 0.8485], ["Zr", 0.4923, 0.6725, 0.7155], ["O", 0.878, 0.7304, 0.7386], ["O", 0.6363, 0.8199, 0.9599], ["O", 0.6803, 0.1876, 0.6816], ["O", 0.4828, 0.4855, 0.9628], ["O", 0.8262, 0.1898, 0.6379], ["Zr", 0.0365, 0.8702, 0.9417], ["O", 0.6094, 0.1188, 0.9079], ["O", 0.3364, 0.5091, 0.911], ["O", 0.5104, 0.8267, 0.69], ["O", 0.7853, 0.0322, 0.7018], ["O", 0.8523, 0.4656, 0.7999], ["O", 0.4111, 0.9073, 0.7844], ["O", 0.0011, 0.6389, 0.8514], ["O", 0.466, 0.4474, 0.8007], ["Zr", 0.5679, 0.3613, 0.7308], ["O", 0.6712, 0.3533, 0.6387], ["O", 0.526, 0.1582, 0.7236], ["O", 0.0097, 0.3221, 0.8059], ["O", 0.1697, 0.3081, 0.6381], ["O", 0.3184, 0.6619, 0.6376], ["Zn", 0.9366, 0.6041, 0.7177], ["O", 0.9634, 0.7236, 0.91], ["Zr", 0.6569, 0.4531, 0.8075], ["Zr", 0.4883, 0.4336, 0.8763], ["Zn", 0.1244, 0.7719, 0.8781], ["O", 0.9979, 0.011, 0.745], ["O", 0.9894, 0.3352, 0.9188], ["Zr", 0.3512, 0.6677, 0.879], ["O", 0.0174, 0.9175, 0.6921], ["O", 0.3333, 0.636, 0.9605], ["O", 0.5555, 0.3704, 0.6867], ["O", 0.2962, 0.0933, 0.6864], ["O", 0.3547, 0.1042, 0.8039], ["O", 0.0658, 0.5745, 0.7427], ["O", 0.2468, 0.9278, 0.7456], ["Zn", 0.2184, 0.1345, 0.8858], ["Zr", 0.8243, 0.2587, 0.8934], ["O", 0.3696, 0.1779, 0.9616], ["Zr", 0.019, 0.5124, 0.8286], ["Zr", 0.5365, 0.2133, 0.9353], ["O", 0.9189, 0.3252, 0.8563], ["O", 0.6381, 0.0761, 0.7604], ["O", 0.5284, 0.522, 0.6357], ["O", 0.3562, 0.1899, 0.6363]]}, "structure_after_r2scan": {"lattice_angstrom": [[9.567, 5.524, 0.0], [-9.567, 5.524, 0.0], [0.0, 0.0, 46.927]], "sites_fractional": [["Ga", 0.0042, 0.5031, 0.5972], ["Ga", 0.1669, 0.8349, 0.5972], ["Ga", 0.002, 0.002, 0.598], ["Ga", 0.1702, 0.3375, 0.5996], ["Ga", 0.3347, 0.6682, 0.5977], ["Ga", 0.3384, 0.1708, 0.5964], ["Ga", 0.5017, 0.503, 0.5977], ["Ga", 0.6696, 0.836, 0.5978], ["Ga", 0.4995, 0.0007, 0.5996], ["Ga", 0.6666, 0.3345, 0.5981], ["Ga", 0.8354, 0.6698, 0.5977], ["Ga", 0.8344, 0.1672, 0.5977], ["N", 0.1683, 0.6688, 0.5837], ["N", 0.3356, 0.0019, 0.5846], ["N", 0.1702, 0.1709, 0.5847], ["N", 0.3348, 0.501, 0.5843], ["N", 0.5014, 0.8364, 0.5849], ["N", 0.5038, 0.337, 0.5837], ["N", 0.6693, 0.67, 0.5842], ["N", 0.8365, 0.0027, 0.5842], ["N", 0.6653, 0.1669, 0.5848], ["N", 0.835, 0.5009, 0.5847], ["N", 0.0001, 0.8357, 0.5839], ["N", 0.0034, 0.335, 0.5847], ["Ga", 0.1669, 0.6669, 0.5425], ["Ga", 0.3341, 0.0001, 0.5428], ["Ga", 0.167, 0.1677, 0.5429], ["Ga", 0.3332, 0.4997, 0.5429], ["Ga", 0.5001, 0.8341, 0.543], ["Ga", 0.5009, 0.3342, 0.5424], ["Ga", 0.6671, 0.6673, 0.5427], ["Ga", 0.8339, 0.0003, 0.5427], ["Ga", 0.666, 0.1665, 0.543], ["Ga", 0.8334, 0.5, 0.5429], ["Ga", 0.9997, 0.8337, 0.5426], ["Ga", 0.0009, 0.3335, 0.5429], ["N", 0.0, 0.5, 0.5289], ["N", 0.1667, 0.8333, 0.5289], ["N", 0.0, 0.0, 0.5289], ["N", 0.1667, 0.3333, 0.5289], ["N", 0.3333, 0.6667, 0.5289], ["N", 0.3333, 0.1667, 0.5289], ["N", 0.5, 0.5, 0.5289], ["N", 0.6667, 0.8333, 0.5289], ["N", 0.5, 0.0, 0.5289], ["N", 0.6667, 0.3333, 0.5289], ["N", 0.8333, 0.6667, 0.5289], ["N", 0.8333, 0.1667, 0.5289], ["Ga", 0.0, 0.5, 0.4872], ["Ga", 0.1667, 0.8333, 0.4872], ["Ga", 0.0, 0.0, 0.4872], ["Ga", 0.1667, 0.3333, 0.4872], ["Ga", 0.3333, 0.6667, 0.4872], ["Ga", 0.3333, 0.1667, 0.4872], ["Ga", 0.5, 0.5, 0.4872], ["Ga", 0.6667, 0.8333, 0.4872], ["Ga", 0.5, 0.0, 0.4872], ["Ga", 0.6667, 0.3333, 0.4872], ["Ga", 0.8333, 0.6667, 0.4872], ["Ga", 0.8333, 0.1667, 0.4872], ["N", 0.1667, 0.6667, 0.4736], ["N", 0.3333, 1.0, 0.4736], ["N", 0.1667, 0.1667, 0.4736], ["N", 0.3333, 0.5, 0.4736], ["N", 0.5, 0.8333, 0.4736], ["N", 0.5, 0.3333, 0.4736], ["N", 0.6667, 0.6667, 0.4736], ["N", 0.8333, 1.0, 0.4736], ["N", 0.6667, 0.1667, 0.4736], ["N", 0.8333, 0.5, 0.4736], ["N", 0.0, 0.8333, 0.4736], ["N", 1.0, 0.3333, 0.4736], ["Ga", 0.1667, 0.6667, 0.4319], ["Ga", 0.3333, 1.0, 0.4319], ["Ga", 0.1667, 0.1667, 0.4319], ["Ga", 0.3333, 0.5, 0.4319], ["Ga", 0.5, 0.8333, 0.4319], ["Ga", 0.5, 0.3333, 0.4319], ["Ga", 0.6667, 0.6667, 0.4319], ["Ga", 0.8333, 1.0, 0.4319], ["Ga", 0.6667, 0.1667, 0.4319], ["Ga", 0.8333, 0.5, 0.4319], ["Ga", 0.0, 0.8333, 0.4319], ["Ga", 1.0, 0.3333, 0.4319], ["N", 0.0, 0.5, 0.4182], ["N", 0.1667, 0.8333, 0.4182], ["N", 0.0, 0.0, 0.4182], ["N", 0.1667, 0.3333, 0.4182], ["N", 0.3333, 0.6667, 0.4182], ["N", 0.3333, 0.1667, 0.4182], ["N", 0.5, 0.5, 0.4182], ["N", 0.6667, 0.8333, 0.4182], ["N", 0.5, 0.0, 0.4182], ["N", 0.6667, 0.3333, 0.4182], ["N", 0.8333, 0.6667, 0.4182], ["N", 0.8333, 0.1667, 0.4182], ["Ga", 0.0, 0.5, 0.3765], ["Ga", 0.1667, 0.8333, 0.3765], ["Ga", 0.0, 0.0, 0.3765], ["Ga", 0.1667, 0.3333, 0.3765], ["Ga", 0.3333, 0.6667, 0.3765], ["Ga", 0.3333, 0.1667, 0.3765], ["Ga", 0.5, 0.5, 0.3765], ["Ga", 0.6667, 0.8333, 0.3765], ["Ga", 0.5, 0.0, 0.3765], ["Ga", 0.6667, 0.3333, 0.3765], ["Ga", 0.8333, 0.6667, 0.3765], ["Ga", 0.8333, 0.1667, 0.3765], ["N", 0.1667, 0.6667, 0.3629], ["N", 0.3333, 1.0, 0.3629], ["N", 0.1667, 0.1667, 0.3629], ["N", 0.3333, 0.5, 0.3629], ["N", 0.5, 0.8333, 0.3629], ["N", 0.5, 0.3333, 0.3629], ["N", 0.6667, 0.6667, 0.3629], ["N", 0.8333, 1.0, 0.3629], ["N", 0.6667, 0.1667, 0.3629], ["N", 0.8333, 0.5, 0.3629], ["N", 0.0, 0.8333, 0.3629], ["N", 1.0, 0.3333, 0.3629], ["H", 0.3333, 1.0, 0.3411], ["H", 0.1667, 0.1667, 0.3411], ["H", 0.3333, 0.5, 0.3411], ["H", 0.5, 0.8333, 0.3411], ["H", 0.6667, 0.6667, 0.3411], ["H", 0.6667, 0.1667, 0.3411], ["H", 0.8333, 0.5, 0.3411], ["H", 0.0, 0.8333, 0.3411], ["H", 1.0, 0.3333, 0.3411], ["Ga", 0.9985, 0.5008, 0.9992], ["Ga", 0.1685, 0.8323, 0.0011], ["Ga", 0.9928, 0.9965, 0.0015], ["Ga", 0.1633, 0.328, 0.9988], ["Ga", 0.3308, 0.6615, 0.9994], ["Ga", 0.3359, 0.1624, 0.0007], ["Ga", 0.4948, 0.493, 0.0019], ["Ga", 0.6632, 0.8295, 0.9994], ["Ga", 0.4994, 0.0015, 0.9994], ["Ga", 0.6675, 0.3376, 0.9998], ["Ga", 0.8326, 0.667, 0.0008], ["Ga", 0.8278, 0.1595, 0.9977], ["N", 0.1669, 0.6645, 0.0136], ["N", 0.3347, 0.9977, 0.0144], ["N", 0.166, 0.1634, 0.0127], ["N", 0.3273, 0.494, 0.014], ["N", 0.4967, 0.832, 0.0126], ["N", 0.5002, 0.3306, 0.0148], ["N", 0.6634, 0.6638, 0.0134], ["N", 0.8264, 0.9956, 0.0143], ["N", 0.6673, 0.1691, 0.0127], ["N", 0.8337, 0.501, 0.0137], ["N", 0.9997, 0.8327, 0.0143], ["N", 0.9962, 0.3289, 0.0117], ["Ga", 0.1669, 0.6663, 0.0551], ["Ga", 0.334, 0.9998, 0.0556], ["Ga", 0.167, 0.1668, 0.0549], ["Ga", 0.3319, 0.4991, 0.0553], ["Ga", 0.4993, 0.8333, 0.0547], ["Ga", 0.5005, 0.3329, 0.0557], ["Ga", 0.6665, 0.6669, 0.0552], ["Ga", 0.8319, 0.9996, 0.0554], ["Ga", 0.6672, 0.1672, 0.0546], ["Ga", 0.8335, 0.5, 0.0552], ["Ga", 0.0001, 0.8333, 0.0555], ["Ga", 0.9993, 0.3324, 0.0542], ["N", 0.0, 0.5, 0.069], ["N", 0.1667, 0.8333, 0.069], ["N", 0.0, 0.0, 0.069], ["N", 0.1667, 0.3333, 0.069], ["N", 0.3333, 0.6667, 0.069], ["N", 0.3333, 0.1667, 0.069], ["N", 0.5, 0.5, 0.069], ["N", 0.6667, 0.8333, 0.069], ["N", 0.5, 0.0, 0.069], ["N", 0.6667, 0.3333, 0.069], ["N", 0.8333, 0.6667, 0.069], ["N", 0.8333, 0.1667, 0.069], ["Ga", 0.0, 0.5, 0.1107], ["Ga", 0.1667, 0.8333, 0.1107], ["Ga", 0.0, 0.0, 0.1107], ["Ga", 0.1667, 0.3333, 0.1107], ["Ga", 0.3333, 0.6667, 0.1107], ["Ga", 0.3333, 0.1667, 0.1107], ["Ga", 0.5, 0.5, 0.1107], ["Ga", 0.6667, 0.8333, 0.1107], ["Ga", 0.5, 0.0, 0.1107], ["Ga", 0.6667, 0.3333, 0.1107], ["Ga", 0.8333, 0.6667, 0.1107], ["Ga", 0.8333, 0.1667, 0.1107], ["N", 0.1667, 0.6667, 0.1243], ["N", 0.3333, 1.0, 0.1243], ["N", 0.1667, 0.1667, 0.1243], ["N", 0.3333, 0.5, 0.1243], ["N", 0.5, 0.8333, 0.1243], ["N", 0.5, 0.3333, 0.1243], ["N", 0.6667, 0.6667, 0.1243], ["N", 0.8333, 1.0, 0.1243], ["N", 0.6667, 0.1667, 0.1243], ["N", 0.8333, 0.5, 0.1243], ["N", 0.0, 0.8333, 0.1243], ["N", 1.0, 0.3333, 0.1243], ["Ga", 0.1667, 0.6667, 0.166], ["Ga", 0.3333, 1.0, 0.166], ["Ga", 0.1667, 0.1667, 0.166], ["Ga", 0.3333, 0.5, 0.166], ["Ga", 0.5, 0.8333, 0.166], ["Ga", 0.5, 0.3333, 0.166], ["Ga", 0.6667, 0.6667, 0.166], ["Ga", 0.8333, 1.0, 0.166], ["Ga", 0.6667, 0.1667, 0.166], ["Ga", 0.8333, 0.5, 0.166], ["Ga", 0.0, 0.8333, 0.166], ["Ga", 1.0, 0.3333, 0.166], ["N", 0.0, 0.5, 0.1797], ["N", 0.1667, 0.8333, 0.1797], ["N", 0.0, 0.0, 0.1797], ["N", 0.1667, 0.3333, 0.1797], ["N", 0.3333, 0.6667, 0.1797], ["N", 0.3333, 0.1667, 0.1797], ["N", 0.5, 0.5, 0.1797], ["N", 0.6667, 0.8333, 0.1797], ["N", 0.5, 0.0, 0.1797], ["N", 0.6667, 0.3333, 0.1797], ["N", 0.8333, 0.6667, 0.1797], ["N", 0.8333, 0.1667, 0.1797], ["Ga", 0.0, 0.5, 0.2214], ["Ga", 0.1667, 0.8333, 0.2214], ["Ga", 0.0, 0.0, 0.2214], ["Ga", 0.1667, 0.3333, 0.2214], ["Ga", 0.3333, 0.6667, 0.2214], ["Ga", 0.3333, 0.1667, 0.2214], ["Ga", 0.5, 0.5, 0.2214], ["Ga", 0.6667, 0.8333, 0.2214], ["Ga", 0.5, 0.0, 0.2214], ["Ga", 0.6667, 0.3333, 0.2214], ["Ga", 0.8333, 0.6667, 0.2214], ["Ga", 0.8333, 0.1667, 0.2214], ["N", 0.1667, 0.6667, 0.235], ["N", 0.3333, 1.0, 0.235], ["N", 0.1667, 0.1667, 0.235], ["N", 0.3333, 0.5, 0.235], ["N", 0.5, 0.8333, 0.235], ["N", 0.5, 0.3333, 0.235], ["N", 0.6667, 0.6667, 0.235], ["N", 0.8333, 1.0, 0.235], ["N", 0.6667, 0.1667, 0.235], ["N", 0.8333, 0.5, 0.235], ["N", 0.0, 0.8333, 0.235], ["N", 1.0, 0.3333, 0.235], ["H", 0.3333, 1.0, 0.2568], ["H", 0.1667, 0.1667, 0.2568], ["H", 0.3333, 0.5, 0.2568], ["H", 0.5, 0.8333, 0.2568], ["H", 0.6667, 0.6667, 0.2568], ["H", 0.6667, 0.1667, 0.2568], ["H", 0.8333, 0.5, 0.2568], ["H", 0.0, 0.8333, 0.2568], ["H", 1.0, 0.3333, 0.2568], ["O", 0.4746, 0.5813, 0.8605], ["O", 0.812, 0.1161, 0.9592], ["O", 0.6625, 0.6603, 0.6926], ["Zr", 0.8181, 0.8406, 0.7125], ["Zn", 0.3254, 0.7599, 0.8187], ["Zr", 0.6312, 0.9652, 0.9333], ["O", 0.4959, 0.7459, 0.8092], ["O", 0.9868, 0.3509, 0.6876], ["Zr", 0.5693, 0.846, 0.7735], ["O", 0.1161, 0.1721, 0.7], ["O", 0.0559, 0.1849, 0.8875], ["O", 0.179, 0.6327, 0.9033], ["Zr", 0.0934, 0.3206, 0.7195], ["Zn", 0.3375, 0.3399, 0.7682], ["O", 0.5573, 0.2694, 0.774], ["O", 0.3855, 0.6883, 0.748], ["O", 0.8459, 0.5225, 0.6819], ["Zr", 0.7079, 0.1412, 0.7235], ["O", 0.3223, 0.1695, 0.7448], ["O", 0.1512, 0.3067, 0.9574], ["O", 0.5995, 0.3903, 0.8488], ["O", 0.96, 0.9791, 0.9626], ["O", 0.0705, 0.13, 0.8179], ["O", 0.7882, 0.9397, 0.7859], ["Zr", 0.4129, 0.0531, 0.7666], ["O", 0.2696, 0.4872, 0.7009], ["O", 0.0099, 0.518, 0.9604], ["Zn", 0.3219, 0.3016, 0.9436], ["Zn", 0.8931, 0.3804, 0.768], ["Zr", 0.1753, 0.1655, 0.6577], ["O", 0.8376, 0.6599, 0.6374], ["O", 0.0061, 0.4962, 0.6375], ["O", 0.4731, 0.458, 0.7363], ["Zr", 0.7848, 0.5431, 0.9278], ["O", 0.7403, 0.3688, 0.9063], ["O", 0.5034, 0.7826, 0.9089], ["Zr", 0.1499, 0.9972, 0.8242], ["Zr", 0.1594, 0.0132, 0.7223], ["Zr", 0.6643, 0.524, 0.6619], ["O", 0.1408, 0.6657, 0.6849], ["O", 0.5204, 0.0293, 0.9597], ["O", 0.1597, 0.9443, 0.864], ["Zr", 0.4969, 0.6262, 0.9361], ["Zr", 0.8377, 0.3317, 0.6596], ["Zn", 0.5001, 0.5851, 0.8194], ["O", 0.8997, 0.2129, 0.7431], ["O", 0.2917, 0.2766, 0.8591], ["O", 0.1518, 0.6259, 0.7974], ["O", 0.8446, 0.6814, 0.9614], ["O", 0.8025, 0.05, 0.9073], ["O", 0.026, 0.0221, 0.637], ["O", 0.415, 0.2591, 0.909], ["O", 0.6739, 0.854, 0.6366], ["Zr", 0.4691, 0.1498, 0.6668], ["Zr", 0.8401, 0.7784, 0.777], ["O", 0.6723, 0.3624, 0.9598], ["O", 0.6209, 0.5566, 0.9119], ["Zr", 0.9666, 0.1414, 0.7806], ["O", 0.6544, 0.7686, 0.7434], ["O", 0.0115, 0.8481, 0.7997], ["O", 0.1492, 0.8279, 0.6355], ["O", 0.4972, 0.0079, 0.6404], ["Zr", 0.1868, 0.537, 0.6642], ["Zr", 0.1458, 0.5047, 0.9355], ["O", 0.1863, 0.485, 0.8482], ["Zr", 0.9868, 0.1373, 0.9313], ["Zr", 0.2117, 0.7014, 0.758], ["Zr", 0.6195, 0.9395, 0.6647], ["Zr", 0.0181, 0.7224, 0.6646], ["O", 0.6992, 0.624, 0.8009], ["O", 0.1713, 0.8487, 0.9624], ["O", 0.1491, 0.2801, 0.7586], ["O", 0.7493, 0.3469, 0.7323], ["O", 0.1145, 0.0459, 0.9215], ["O", 0.3153, 0.7875, 0.8572], ["Zr", 0.1042, 0.2769, 0.8512], ["Zr", 0.4752, 0.6303, 0.7157], ["O", 0.8498, 0.6839, 0.7409], ["O", 0.6277, 0.8067, 0.9599], ["O", 0.6653, 0.1567, 0.6811], ["O", 0.473, 0.4747, 0.9631], ["O", 0.823, 0.1776, 0.6364], ["Zr", 0.0291, 0.8579, 0.9416], ["O", 0.6002, 0.1028, 0.9079], ["O", 0.3265, 0.4941, 0.9114], ["O", 0.4876, 0.7803, 0.689], ["O", 0.7579, 0.9878, 0.7009], ["O", 0.8293, 0.4441, 0.8004], ["O", 0.3828, 0.868, 0.7828], ["O", 0.9884, 0.6115, 0.8519], ["O", 0.439, 0.4088, 0.8017], ["Zr", 0.544, 0.3214, 0.7307], ["O", 0.6649, 0.3368, 0.6389], ["O", 0.5014, 0.1196, 0.7217], ["O", 0.9625, 0.2939, 0.7992], ["O", 0.178, 0.337, 0.6402], ["O", 0.3186, 0.6515, 0.6361], ["Zn", 0.8957, 0.5494, 0.7224], ["O", 0.9562, 0.7074, 0.9105], ["Zr", 0.6306, 0.4163, 0.8071], ["Zr", 0.4823, 0.4163, 0.8767], ["Zn", 0.1102, 0.7488, 0.8781], ["O", 0.9712, 0.968, 0.7437], ["O", 0.9774, 0.3231, 0.9189], ["Zr", 0.343, 0.6509, 0.8782], ["O", 0.9953, 0.8554, 0.6935], ["O", 0.325, 0.6264, 0.9603], ["O", 0.54, 0.3408, 0.6869], ["O", 0.2751, 0.0686, 0.6849], ["O", 0.3199, 0.0634, 0.8024], ["O", 0.0432, 0.5257, 0.7427], ["O", 0.2208, 0.8871, 0.7437], ["Zn", 0.2167, 0.1149, 0.887], ["Zr", 0.8135, 0.2414, 0.8933], ["O", 0.3682, 0.1708, 0.9621], ["Zr", 0.9984, 0.4845, 0.8278], ["Zr", 0.5326, 0.2021, 0.9355], ["O", 0.9116, 0.2988, 0.8558], ["O", 0.61, 0.0381, 0.7595], ["O", 0.5232, 0.5064, 0.6361], ["O", 0.3517, 0.1835, 0.6364]]}, "definitions": "The barrier for holes is the channel's valence edge less the insulator's, and that for electrons is the insulator's conduction edge less the channel's. By our own rule, the glass's valence edge passes over one filled level for every 20 anions, which in oxides usually puts it 0.2 to 0.7 eV under the highest, and with nitrogen can put it further. Its conduction edge passes over up to as many empty levels that are spread over fewer than ten atoms.", "run_times": ["r²SCAN and HSE06 on the channel's crystal (4 atoms): 11 s on 16 vCPUs (Intel Xeon).", "melt, quench and vibrations of the glass with PET-MAD, 6 runs (98 atoms): 1,277 to 1,939 s each on 4 vCPUs (AMD EPYC).", "r²SCAN relaxation of the glass in the DFT code, 6 runs (98 atoms): 162 to 649 s each on 16 vCPUs (Intel Xeon).", "levels of the glass in the DFT code, once with HSE06 and twice with dielectric-dependent PBE0, 6 runs (98 atoms): 333 to 477 s each on 16 vCPUs (Intel Xeon).", "melt and quench of the insulator on the channel with PET-MAD, 10 runs (289 atoms): 684 to 1,888 s each on 16 vCPUs (AMD EPYC, Intel Xeon).", "r²SCAN relaxation of the stack in the DFT code, 10 runs (379 atoms): 549 to 1,108 s each on 16 vCPUs (Intel Xeon)."]}